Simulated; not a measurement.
{"formula": "YSc2Rh4Zn", "space_group": "R-3m", "property": "plasma frequency and Fermi velocity", "method": {"name": "r²SCAN", "program": "The DFT code and BoltzTraP2 26.3.1", "known_error": "In our tests on 28 metals, its plasma frequencies missed the measured ones by 13% in the median and were mostly too high, most of all in the magnets Fe and FeSn, at 1.7 and 2.6 times the measured."}, "notes": ["BoltzTraP2 interpolated the bands from 1248 irreducible k-points. The sums over the Fermi surface are at 300 K, without spin–orbit coupling. The plasma frequency is Drude's, unscreened. All electrons are taken to have one mean free path λ, which isn't calculated. Correlations that make electrons heavier are left out."], "structure": {"cell": {"a": 4.518, "c": 22.383}, "sites": [["Y", "3a", 0, 0, 0], ["Sc", "6c", 0, 0, 0.2413], ["Rh", "6c", 0, 0, 0.1263], ["Rh", "6c", 0, 0, 0.3803], ["Zn", "3b", 0, 0, 0.5]], "relaxed_in": "r²SCAN", "starting_structure": "a calculated one from the Alexandria database"}, "values": {"plasma_frequency_eV": 4.48, "rms_fermi_velocity_1e5_m_per_s": 7.03, "resistivity_times_mean_free_path_1e-16_ohm_m2": 17.6, "lowest_plasma_frequency_eV": 4.45, "highest_plasma_frequency_eV": 4.55, "resistivity_times_mean_free_path_along_best_axis_1e-16_ohm_m2": 16.9, "resistivity_times_mean_free_path_along_worst_axis_1e-16_ohm_m2": 17.9}, "ground_state": {"method": "r²SCAN", "program": "dft", "energy_above_hull_meV_per_atom": 42, "magnetic_order": "none"}, "notes_on_the_results": {"notes": ["The plasma frequency is 4.45 eV in the ab plane and 4.55 along c, with a root mean square of 4.48. On their own k-mesh, these sums have 0.26 states per eV and atom at the Fermi level.", "The resistivity times λ is 17.9 × 10⁻¹⁶ Ω m² in the ab plane and 16.9 along c, with a harmonic mean of 17.6."]}, "run_times": {"this_property": ["r²SCAN single point with band energies, 2 runs (8 atoms, 392 k-points): 14 s (bands at 58 k-points) and 20 s (bands at 169 k-points) on 4 vCPUs (AMD EPYC).", "r²SCAN single point with band energies, 5 runs (8 atoms, 392 k-points): from 10 s (bands at 396 k-points) to 21 s (bands at 1,248 k-points) on 16 vCPUs (AMD EPYC), summing to 72 s.", "BoltzTraP2, band interpolation and Boltzmann transport, 4 runs (8 atoms, 5 bands): from 9 s (58 irreducible k-points) to 18 s (1,248 irreducible k-points) on 4 vCPUs (AMD EPYC), summing to 48 s.", "Together these used 25 vCPU-minutes."]}}